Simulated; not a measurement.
{"formula": "SiO2", "space_group": "P6_322", "property": "second-order optical susceptibility", "method": {"name": "the symmetry of the structure as r²SCAN relaxed it, within 0.03 Å", "program": "dft", "known_error": "It is exact for that structure, but the relaxation can lose a weak distortion, and can't find one that the starting structure's symmetry forbids."}, "notes": ["It is zero at low frequency, since the point group allows only d₁₄ = −d₂₅, which Kleinman's symmetry forbids there. At higher frequencies d₁₄ needn't be zero.", "The remaining notes are on the crystal's structure and ground state.", "The gap in r²SCAN is typically 20 to 30% too narrow, by our tests."], "caution": "Some of these results are doubtful; see the notes after them.", "values": {"powder_d_pm_per_V": 0.0, "largest_d_with_pump_and_harmonic_polarised_alike_pm_per_V": 0.0}, "structure": {"cell": {"a": 5.035, "c": 8.565}, "sites": [["Si", "4f", "1/3", "2/3", 0.063], ["O", "2c", "1/3", "2/3", 0.25], ["O", "6g", 0.4129, 0, 0]], "relaxed_in": "r²SCAN", "starting_structure": "a calculated one from the Materials Project"}, "ground_state": {"method": "r²SCAN", "program": "dft", "energy_above_hull_meV_per_atom": 13, "magnetic_order": "none"}, "notes_on_the_results": {"notes": ["A polar vibration, at 11i cm⁻¹, is too near zero to tell whether the crystal would distort.", "The remaining notes are on the crystal's structure and ground state.", "The crystal lies 13 meV per atom above another structure of this formula, a measured one (COD 9005017) in space group P3_221."]}}